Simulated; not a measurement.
{"formula": "Zn2SiO4", "space_group": "Imma", "property": "relaxed structure and formation energy", "method": {"name": "r²SCAN", "program": "dft", "known_error": "On oxides and halides in our tests, it missed measured formation enthalpies by 0.07 eV per atom and volumes by 1% on average. Its competing phases and elements may have used any of our builds. Put on one zero, their energies agreed within 0.13 meV per atom in nine of ten, but about one magnetic run in fifty ended in another state."}, "notes": ["A learned potential took the relaxation's first steps, and DFT finished it. No distortion of lower symmetry was looked for, except any that an order of spins or orbitals brings, so the crystal may be unstable against one.", "The hull is built from a list of measured and predicted phases of these elements, in the same method. Most of those were relaxed by a learned potential and then loosely by DFT, which in a few left the potential's cell as it was.", "A label such as Zn1 counts that element's sites, in the structure's order.", "The formation energy is relative to hcp Zn, diamond Si and O₂ molecules.", "A real form can lie above another if it is made at high pressure or temperature. DFT can also misrank two forms, as r²SCAN puts rutile above anatase, and hcp Co above bcc.", "The gap in r²SCAN is typically 20 to 30% too narrow, by our tests."], "values": {"formation_energy_eV_per_atom": -2.18, "energy_above_hull_meV_per_atom": 83, "cohesive_energy_eV_per_atom": 4.89, "band_gap_eV": 2.98, "gap_is_direct": false, "least_direct_gap_eV": 3.14, "density_g_per_cm3": 5.35, "volume_Å3_per_atom": 9.88, "magnetic_order": "none", "dimensions_of_bonding": 3, "is_polar": false, "nearest_neighbours_Å": {"Si–O": 1.64, "Zn–O": 2.05}, "neighbours": {"Zn1, Zn2 and Zn3": "6 O at 2.05 to 2.17 Å [ZnO₆ octahedron, angles 84 to 97°]", "Si": "4 O (3 at 1.64 and 1 at 1.70 Å) [SiO₄ tetrahedron, angles 105 to 112°]", "O1": "2 Si at 1.70 Å (122° apart) and 1 Zn at 2.14 Å", "O2": "5 Zn (4 at 2.05 and 1 at 2.06 Å)", "O3 and O4": "1 Si at 1.64 Å and 3 Zn at 2.07 to 2.17 Å"}, "shortest_distances_of_other_pairs_Å": {"Zn–Zn": 2.86, "Si–Si": 2.97, "Zn–Si": 3.31}, "lowest_mixture_of_other_formulas": [{"formula": "ZnO", "space_group": "P6_3mc", "share_of_atoms": 0.571, "formation_energy_eV_per_atom": -1.636, "structure_is_from": "the Materials Project"}, {"formula": "SiO2", "space_group": "P3_221", "share_of_atoms": 0.429, "formation_energy_eV_per_atom": -3.021, "structure_is_from": "the Materials Project"}], "energy_above_that_mixture_meV_per_atom": 50}, "measured": ["The calculation began from the structure of COD 1549039 (Journal of Mineralogical and Petrological Sciences 113, 41, 2018).", "Measured on Zn2SiO4 (willemite, R-3): band gap 5.4 eV.", "Measured: density 5.34 g/cm³ (beta (modified spinel)).", "Measured on Zn2SiO4 (R-3): formation enthalpy -1636.7 kJ/mol (298 K).", "Measured on Zn2SiO4 (R-3): formation enthalpy -1643.1 kJ/mol (298 K).", "Measured: volume 9.90 Å³/atom (diffraction)."], "structure": {"cell": {"a": 5.736, "b": 11.498, "c": 8.389}, "sites": [["Zn", "4a", 0, 0, 0], ["Zn", "4e", 0, 0.25, 0.0303], ["Zn", "8g", 0.25, 0.6258, 0.25], ["Si", "8h", 0, 0.1208, 0.3828], ["O", "4e", 0, 0.25, 0.285], ["O", "4e", 0, 0.25, 0.7852], ["O", "8h", 0, 0.012, 0.2571], ["O", "16j", 0.2367, 0.123, 0.4916]], "relaxed_in": "r²SCAN", "before_relaxation": {"source": "a measured one from the Crystallography Open Database", "space_group": "Imma", "cell": {"a": 5.74, "b": 11.507, "c": 8.396}, "sites": [["Zn", "4a", 0, 0, 0], ["Zn", "4e", 0, 0.25, 0.0319], ["Zn", "8g", 0.25, 0.6257, 0.25], ["Si", "8h", 0, 0.1204, 0.3825], ["O", "4e", 0, 0.25, 0.2841], ["O", "4e", 0, 0.25, 0.7845], ["O", "8h", 0, 0.0125, 0.2569], ["O", "16j", 0.2365, 0.1229, 0.4927]]}}, "notes_on_the_results": {"notes": ["Through their 6 O, Zn1 and Zn2 each share edges with 6 Zn, and corners with 6 Si. Through its 6 O, Zn3 shares edges with 7 Zn, and corners with 2 Zn (Zn–O–Zn 163°) and 4 Si. Through its 4 O, Si shares corners with 10 Zn and 1 Si (Si–O–Si 122°).", "The crystal lies 83 meV per atom above another structure of this formula, a measured one (COD 9007627) in space group R-3. That structure has a formation energy of −2.263 eV per atom and 12.4 Å³ per atom, and is listed with 42 atoms in its primitive cell. On its own mesh of k-points, that structure's gap is 3.5 eV in r²SCAN.", "No moments survive from a start with parallel spins.", "The band gap is indirect, from the zone-boundary point k = (0, 1, 0) to Γ. The least direct gap lies at Γ. Here k is in the reciprocal axes of the conventional cell."]}, "run_times": {"relaxation_and_ground_state": ["The learned potential PET-MAD, first guess at the structure, which DFT may not use (28 atoms): 13 s on 4 vCPUs (AMD EPYC).", "r²SCAN single point (28 atoms, 32 k-points, spin-polarised): 17 s on 4 vCPUs (AMD EPYC).", "r²SCAN single point (28 atoms, 160 k-points): 11 s on 16 vCPUs (AMD EPYC).", "r²SCAN relaxation (28 atoms, 32 k-points, 5 steps): 10 s on 16 vCPUs (AMD EPYC).", "r²SCAN single point with band energies (28 atoms, 32 k-points, bands at 55 k-points): 11 s on 16 vCPUs (AMD EPYC).", "r²SCAN single point with band energies (28 atoms, 32 k-points, bands at 8 k-points): 10 s on 4 vCPUs (AMD EPYC).", "Together these used 11 vCPU-minutes."]}}